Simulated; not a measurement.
{"formula": "Te", "space_group": "P3_121", "property": "point defect", "of": {"defect": "Te vacancy"}, "method": {"name": "r²SCAN+rVV10 supercell at one k-point, searched from several starting structures in PBEsol, corrected for its size, and set against HSE06's band edges, with the energies of the states that are stable or nearly so from a larger supercell of 117 atoms", "program": "VASP 6.6.1, with our DFT code for the band edges and the permittivity, and pydefect 0.10.1 for the correction", "known_error": "This sort of defect wasn't checked systematically, but donors' levels deeper than 0.1 eV were 0.4 eV from measured ones on average, and anion vacancies' 0.6 eV; formation energies were 0.5 eV off for Schottky and Frenkel pairs, nearly all in halides, and a like calculation of neutral oxygen vacancies was 0.8 eV off; those tests had no larger supercell."}, "notes": ["The remaining notes are on the crystal's structure and ground state.", "The ground state's two gaps alone don't show whether spin–orbit coupling has inverted the bands.", "With spin–orbit coupling a gap in r²SCAN+rVV10 is usually too narrow, unless the bands are inverted, so it needn't be nearer the real one than the gap without."], "caution": "Some of these results are doubtful; see the notes after them.", "structure": {"cell": {"a": 4.466, "c": 5.949}, "sites": [["Te", "3a", 0.2649, 0, "1/3"]], "relaxed_in": "r²SCAN+rVV10", "starting_structure": "a measured one from the Crystallography Open Database"}, "values": {"host_band_gap_eV": 0.6, "stable_charges": [0, -2], "further_charges_may_be_stable": true, "transition_levels": [{"charges": "0/-2", "above_valence_band_eV": 0.18, "below_conduction_band_eV": 0.43}], "formation_energy_with_fermi_level_at_valence_band_top_eV": {"+2": 1.63, "+1": 1.36, "0": 1.24, "-1": 1.48, "-2": 1.59}, "formation_energy_with_fermi_level_in_mid_gap_eV": 0.99, "growth_for_these_energies": {"favours_the_defect": "most", "chemical_potentials_from_elements_at_0_K_eV": {"Te": 0.0}}, "capture_of_a_carrier": {"charge_before": 0, "captures": "electron", "zero_phonon_line_eV": 0.36, "relaxation_energy_eV": 0.31, "mean_phonon_energy_meV": 10, "huang_rhys_factor": 31.0, "classical_barrier_to_nonradiative_capture_eV": 0.0, "emission_peak_if_radiative_eV": null, "emission_width_at_300_K_eV": null}}, "ground_state": {"method": "r²SCAN+rVV10", "program": "our DFT code", "energy_above_hull_meV_per_atom": 0, "magnetic_order": "none"}, "notes_on_the_results": {"notes": ["Charges from +2 to −2 were calculated, in a supercell of 54 atoms whose images lie 13.4 Å apart. There, at one mean-value k-point, away from Γ, VASP relaxed 17 defect structures with PBEsol, and then, with r²SCAN+rVV10, the best at each charge that the defect held. A relaxation stops, often at its first step in the second functional, once it is predicted to gain under 4 meV more in the first or 8 meV in the second, and that gain is counted. One that runs out of steps may have up to 50 meV left. The size correction (after Kumagai and Oba) uses a static permittivity of 38 to 54 by axis. Across a direct gap of only 0.34 eV that permittivity may be too large, and so the correction too small.", "Aligned by the mean electrostatic potential, HSE06's valence-band top lies 0.18 eV below r²SCAN+rVV10's, and its conduction-band bottom 0.15 eV above r²SCAN+rVV10's, whose gap is 0.28 eV with the supercell's settings. These values leave out spin–orbit coupling, which narrows the ground state's gap by 0.18 eV. Unless it is said below, a deep level stays put while those edges move, so its depth changes by that edge's shift.", "With r²SCAN+rVV10, VASP also relaxed the states that are stable or nearly so in a larger supercell, of 117 atoms whose images lie 17.2 Å apart, and corrected them likewise. That changed their energies by −0.10 eV at +1, −0.09 eV at 0, −0.21 eV at −1 and −0.06 eV at −2. The results include those changes, while the structures, the relaxation that follows a capture and any other state's energy are the first cell's. Counting from the valence-band top, the first cell alone gave (0/−2) at 0.16 eV.", "The level (0/−2) takes more than one electron at once, but there the charge −1 lies 0.06 eV higher, so near that a negative U isn't shown. No positive state was found to be stable in the gap (though the crossing (+1/0) lies only 0.13 eV inside the valence band).", "At a charge of 0, its 2 nearest Te (at first 2.85 Å away) move by up to 0.5 Å outwards and 0.2 Å inwards. At a charge of −2, one Te atom nearby moves 1.3 Å, to lie between two empty sites, and then has 4 Te at 2.98 to 3.30 Å.", "At a charge of +2 it or the atoms near it can rearrange, but the best such structure that was found misses being stable by 0.40 eV where it comes nearest: its 2 nearest Te (at first 2.85 Å away) move about 0.65 Å outwards.", "At a charge of 0 the defect can capture an electron from the conduction-band bottom, which frees 0.36 eV. The atoms then move, by 7.3 amu^½ Å in mass-weighted distance, and give 0.31 eV to phonons, so the emission peaks at 0.05 eV. Of that relaxation, 0.02 eV is the correction for the cell's size, mostly for the ions' polarisation beyond it. The motion and its forces are only those within the cell. By the forces that set off that motion, the phonons' mean energy is 10 meV, and so the Huang–Rhys factor is 31. That makes the band 0.13 eV wide at half its height in the cold, and 0.30 eV at 300 K. The two states' parabolas cross 0.00 eV up, which is the classical barrier to capture without light. Any error in HSE06's gap passes into these energies. This capture is at the level (0/−1), 0.24 eV above the valence-band top and 0.36 eV below the conduction-band bottom. That isn't among the levels above, since the state at a charge of −1 misses being stable by 0.06 eV where it comes nearest. In that state, with one unpaired electron and 51% of the atoms' spin on two Te, its 2 nearest Te (at first 2.85 Å away) move about 0.15 Å inwards. Stiff modes rule the phonons' mean energy, so the Huang–Rhys factor is a lower bound. By these energies so much of what the capture frees goes to phonons that it would hardly give light, so its peak and width are only for information. In our tests in GaN, this method's emission peaks were 0.15 to 0.9 eV too low.", "At a charge of +1, where it isn't stable, the last carriers may be the band's own, which only so small a cell holds near the defect. Only the nearest neighbours are listed, so longer bonds may be left out.", "The remaining notes are on the crystal's structure and ground state.", "Learned potentials relaxed some other structures of this formula and put them higher, and DFT didn't calculate them, so one may still be lower.", "In r²SCAN+rVV10, a gap as narrow as this crystal's is often half the real one, or less."]}, "run_times": {"this_property": ["Our DFT code, r²SCAN single point, 2 runs (3 atoms): 4 s (100 k-points) and 4 s (525 k-points) on 4 vCPUs.", "Our DFT code, r²SCAN single point with band energies, 5 runs (3 atoms): from 6 s (288 k-points, bands at 14 k-points) to 12 s (288 k-points, bands at 132 k-points) on 4 vCPUs, summing to 43 s.", "Our DFT code, HSE06 single point with band energies (3 atoms, 144 k-points, bands at 3 k-points): 27 s on 16 vCPUs (AMD EPYC).", "Our DFT code, r²SCAN DFPT Γ-point phonons, permittivity and Born charges with their ground state (3 atoms, 525 k-points, 972-point k-mesh for the density and further k-points of its own for the field's response): 2.9 min on 4 vCPUs (Intel Xeon Platinum 8259CL).", "pydefect, finite-size charge corrections, 21 runs: 2 to 3 s each on 4 vCPUs (AMD EPYC), summing to 56 s.", "Its runs, timed or not, include those on the perfect crystal, and any on an element, but not those behind its hull of competing phases."]}}